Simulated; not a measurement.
{"series": "Core levels after adsorption of MeOH on rutile TiO₂(110)", "what_changes": "how the surface is ended", "about": "These values are gathered from the members' own records, and the series may have further members that aren't given here. A pair of members is compared in the methods that have both. The methods disagree on it if two put it in opposite orders, each by more than any stated margin, and it's otherwise too close to tell if one is within that margin. Signs are counted likewise. A percentage is null where the mean size is within the margin. Agreement between methods doesn't show that they're right.", "quantities": [{"quantity": "O 1s binding energy from the clean face's vacuum level, in eV", "methods_and_checks": ["Plane-wave PAW DFT in VASP 6.6.1, as the difference of total energies with and without a core hole, corrected on a surface for the hole's periodic images. Each functional takes the same structure, which r²SCAN+rVV10 in our DFT code relaxed, mostly from a learned potential's proposal. Each element's binding energies are tied to one measured line, so the functionals' agreement on their size shows little, and it's their changes between members that test them. The runs have a frozen core, and on our test molecules r²SCAN's 2p shifts of Al, Si, P and S were on average 6 to 7% larger than all-electron PySCF's, by up to 0.6 eV, and some metals' were off by as large a share or more. A small shift whose initial- and final-state parts nearly cancel can be off by a larger one. A member with unlike atoms of an element gives the sort that its note names. Unless the quantity names an element, that atom can be of another element from one member to the next, as the one that binds comes first. Outside metals each face has its own zero, its vacuum level, so a change of binding energy between faces includes that of their potentials, and spectra wouldn't show it as it stands. Members can differ in their site and coverage, and their own records have the known errors."], "members": [{"member": "chlorinated rutile TiO₂(110), with 2.6 terminal Cl and 2.6 bridging Cl per nm²", "note": "1s of O in MeOH, bonded to H and C, and to Ti of the surface; its own record has a doubt; its sort is unchecked against measurements", "r²SCAN": 539.36, "HSE06": 539.42, "PBEsol": 539.25}, {"member": "fluorinated rutile TiO₂(110), with 5.2 terminal F and 5.2 bridging F per nm²", "note": "1s of O in MeOH, bonded to H and C, and to Ti of the surface; its sort is unchecked against measurements", "r²SCAN": 539.64, "HSE06": 539.73, "PBEsol": 539.6}], "agreement": {"margin": 0.1, "all methods": {"on_each_member's_sign": {"agree": 2, "disagree": 0}, "on_each_pair's_order": {"agree": 1, "disagree": 0}}, "HSE06 against r²SCAN": {"on_each_member's_sign": {"agree": 2, "disagree": 0}, "on_each_pair's_order": {"agree": 1, "disagree": 0}, "mean_difference": 0.075, "mean_absolute_difference_as_percent_of_the_mean_size": 0.0, "mean_absolute_difference_in_changes_between_members_as_percent_of_their_mean_size": 10.7}, "PBEsol against r²SCAN": {"on_each_member's_sign": {"agree": 2, "disagree": 0}, "on_each_pair's_order": {"agree": 1, "disagree": 0}, "mean_difference": -0.075, "mean_absolute_difference_as_percent_of_the_mean_size": 0.0, "mean_absolute_difference_in_changes_between_members_as_percent_of_their_mean_size": 25.0}}}, {"quantity": "shift from free MeOH's O bonded to H and C, in eV", "methods_and_checks": ["Plane-wave PAW DFT in VASP 6.6.1, as the difference of total energies with and without a core hole, corrected on a surface for the hole's periodic images. Each functional takes the same structure, which r²SCAN+rVV10 in our DFT code relaxed, mostly from a learned potential's proposal. Each element's binding energies are tied to one measured line, so the functionals' agreement on their size shows little, and it's their changes between members that test them. The runs have a frozen core, and on our test molecules r²SCAN's 2p shifts of Al, Si, P and S were on average 6 to 7% larger than all-electron PySCF's, by up to 0.6 eV, and some metals' were off by as large a share or more. A small shift whose initial- and final-state parts nearly cancel can be off by a larger one. A member with unlike atoms of an element gives the sort that its note names. Unless the quantity names an element, that atom can be of another element from one member to the next, as the one that binds comes first. Outside metals each face has its own zero, its vacuum level, so a change of binding energy between faces includes that of their potentials, and spectra wouldn't show it as it stands. Members can differ in their site and coverage, and their own records have the known errors."], "members": [{"member": "chlorinated rutile TiO₂(110), with 2.6 terminal Cl and 2.6 bridging Cl per nm²", "note": "1s of O in MeOH, bonded to H and C, and to Ti of the surface; counted from free MeOH's O bonded to H and C; its own record has a doubt; its sort is unchecked against measurements", "r²SCAN": 0.26, "HSE06": 0.32, "PBEsol": 0.07}, {"member": "fluorinated rutile TiO₂(110), with 5.2 terminal F and 5.2 bridging F per nm²", "note": "1s of O in MeOH, bonded to H and C, and to Ti of the surface; counted from free MeOH's O bonded to H and C; its sort is unchecked against measurements", "r²SCAN": 0.54, "HSE06": 0.63, "PBEsol": 0.42}], "agreement": {"margin": 0.1, "all methods": {"on_each_member's_sign": {"agree": 1, "disagree": 0, "too_close_to_tell": 1}, "on_each_pair's_order": {"agree": 1, "disagree": 0}}, "HSE06 against r²SCAN": {"on_each_member's_sign": {"agree": 2, "disagree": 0}, "on_each_pair's_order": {"agree": 1, "disagree": 0}, "mean_difference": 0.075, "mean_absolute_difference_as_percent_of_the_mean_size": 18.7, "mean_absolute_difference_in_changes_between_members_as_percent_of_their_mean_size": 10.7}, "PBEsol against r²SCAN": {"on_each_member's_sign": {"agree": 1, "disagree": 0, "too_close_to_tell": 1}, "on_each_pair's_order": {"agree": 1, "disagree": 0}, "mean_difference": -0.155, "mean_absolute_difference_as_percent_of_the_mean_size": 38.8, "mean_absolute_difference_in_changes_between_members_as_percent_of_their_mean_size": 25.0}}}, {"quantity": "C 1s binding energy from the clean face's vacuum level, in eV", "methods_and_checks": ["Plane-wave PAW DFT in VASP 6.6.1, as the difference of total energies with and without a core hole, corrected on a surface for the hole's periodic images. Each functional takes the same structure, which r²SCAN+rVV10 in our DFT code relaxed, mostly from a learned potential's proposal. Each element's binding energies are tied to one measured line, so the functionals' agreement on their size shows little, and it's their changes between members that test them. The runs have a frozen core, and on our test molecules r²SCAN's 2p shifts of Al, Si, P and S were on average 6 to 7% larger than all-electron PySCF's, by up to 0.6 eV, and some metals' were off by as large a share or more. A small shift whose initial- and final-state parts nearly cancel can be off by a larger one. A member with unlike atoms of an element gives the sort that its note names. Unless the quantity names an element, that atom can be of another element from one member to the next, as the one that binds comes first. Outside metals each face has its own zero, its vacuum level, so a change of binding energy between faces includes that of their potentials, and spectra wouldn't show it as it stands. Members can differ in their site and coverage, and their own records have the known errors."], "members": [{"member": "chlorinated rutile TiO₂(110), with 2.6 terminal Cl and 2.6 bridging Cl per nm²", "note": "1s of C in MeOH, bonded to 3 H and O; its own record has a doubt; its sort is unchecked against measurements", "r²SCAN": 292.61, "HSE06": 292.69, "PBEsol": 292.41}, {"member": "fluorinated rutile TiO₂(110), with 5.2 terminal F and 5.2 bridging F per nm²", "note": "1s of C in MeOH, bonded to 3 H and O; its sort is unchecked against measurements", "r²SCAN": 292.93, "HSE06": 293.02, "PBEsol": 292.79}], "agreement": {"margin": 0.1, "all methods": {"on_each_member's_sign": {"agree": 2, "disagree": 0}, "on_each_pair's_order": {"agree": 1, "disagree": 0}}, "HSE06 against r²SCAN": {"on_each_member's_sign": {"agree": 2, "disagree": 0}, "on_each_pair's_order": {"agree": 1, "disagree": 0}, "mean_difference": 0.085, "mean_absolute_difference_as_percent_of_the_mean_size": 0.0, "mean_absolute_difference_in_changes_between_members_as_percent_of_their_mean_size": 3.1}, "PBEsol against r²SCAN": {"on_each_member's_sign": {"agree": 2, "disagree": 0}, "on_each_pair's_order": {"agree": 1, "disagree": 0}, "mean_difference": -0.17, "mean_absolute_difference_as_percent_of_the_mean_size": 0.1, "mean_absolute_difference_in_changes_between_members_as_percent_of_their_mean_size": 18.8}}}, {"quantity": "shift from free MeOH's C bonded to 3 H and O, in eV", "methods_and_checks": ["Plane-wave PAW DFT in VASP 6.6.1, as the difference of total energies with and without a core hole, corrected on a surface for the hole's periodic images. Each functional takes the same structure, which r²SCAN+rVV10 in our DFT code relaxed, mostly from a learned potential's proposal. Each element's binding energies are tied to one measured line, so the functionals' agreement on their size shows little, and it's their changes between members that test them. The runs have a frozen core, and on our test molecules r²SCAN's 2p shifts of Al, Si, P and S were on average 6 to 7% larger than all-electron PySCF's, by up to 0.6 eV, and some metals' were off by as large a share or more. A small shift whose initial- and final-state parts nearly cancel can be off by a larger one. A member with unlike atoms of an element gives the sort that its note names. Unless the quantity names an element, that atom can be of another element from one member to the next, as the one that binds comes first. Outside metals each face has its own zero, its vacuum level, so a change of binding energy between faces includes that of their potentials, and spectra wouldn't show it as it stands. Members can differ in their site and coverage, and their own records have the known errors."], "members": [{"member": "chlorinated rutile TiO₂(110), with 2.6 terminal Cl and 2.6 bridging Cl per nm²", "note": "1s of C in MeOH, bonded to 3 H and O; counted from free MeOH's C bonded to 3 H and O; its own record has a doubt; its sort is unchecked against measurements", "r²SCAN": 0.11, "HSE06": 0.17, "PBEsol": -0.07}, {"member": "fluorinated rutile TiO₂(110), with 5.2 terminal F and 5.2 bridging F per nm²", "note": "1s of C in MeOH, bonded to 3 H and O; counted from free MeOH's C bonded to 3 H and O; its sort is unchecked against measurements", "r²SCAN": 0.43, "HSE06": 0.5, "PBEsol": 0.31}], "agreement": {"margin": 0.1, "all methods": {"on_each_member's_sign": {"agree": 1, "disagree": 0, "too_close_to_tell": 1}, "on_each_pair's_order": {"agree": 1, "disagree": 0}}, "HSE06 against r²SCAN": {"on_each_member's_sign": {"agree": 2, "disagree": 0}, "on_each_pair's_order": {"agree": 1, "disagree": 0}, "mean_difference": 0.065, "mean_absolute_difference_as_percent_of_the_mean_size": 24.1, "mean_absolute_difference_in_changes_between_members_as_percent_of_their_mean_size": 3.1}, "PBEsol against r²SCAN": {"on_each_member's_sign": {"agree": 1, "disagree": 0, "too_close_to_tell": 1}, "on_each_pair's_order": {"agree": 1, "disagree": 0}, "mean_difference": -0.15, "mean_absolute_difference_as_percent_of_the_mean_size": 55.6, "mean_absolute_difference_in_changes_between_members_as_percent_of_their_mean_size": 18.8}}}, {"quantity": "shift from the substrate's own line, of a surface atom that the species has changed, in eV", "methods_and_checks": ["Plane-wave PAW DFT in VASP 6.6.1, as the difference of total energies with and without a core hole, corrected on a surface for the hole's periodic images. Each functional takes the same structure, which r²SCAN+rVV10 in our DFT code relaxed, mostly from a learned potential's proposal. Each element's binding energies are tied to one measured line, so the functionals' agreement on their size shows little, and it's their changes between members that test them. The runs have a frozen core, and on our test molecules r²SCAN's 2p shifts of Al, Si, P and S were on average 6 to 7% larger than all-electron PySCF's, by up to 0.6 eV, and some metals' were off by as large a share or more. A small shift whose initial- and final-state parts nearly cancel can be off by a larger one. A member with unlike atoms of an element gives the sort that its note names. Unless the quantity names an element, that atom can be of another element from one member to the next, as the one that binds comes first. Outside metals each face has its own zero, its vacuum level, so a change of binding energy between faces includes that of their potentials, and spectra wouldn't show it as it stands. Members can differ in their site and coverage, and their own records have the known errors."], "members": [{"member": "chlorinated rutile TiO₂(110), with 2.6 terminal Cl and 2.6 bridging Cl per nm²", "note": "2p3/2 of surface Ti bonded to 5 O, and to O of the species; its own record has a doubt; its sort is unchecked against measurements. Its energy was slow to settle, probably as electrons drifted into a level that the hole pulls down, so every functional's value may include some or all of that transfer.", "HSE06": 0.1, "PBEsol": 0.11}, {"member": "fluorinated rutile TiO₂(110), with 5.2 terminal F and 5.2 bridging F per nm²", "note": "2p3/2 of surface Ti bonded to 4 O and 2 F, and to O of the species; its own record has a doubt; its sort is unchecked against measurements. Its energy was slow to settle, probably as electrons drifted into a level that the hole pulls down, so every functional's value may include some or all of that transfer.", "HSE06": 0.8, "PBEsol": 0.72}]}]}